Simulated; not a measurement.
{"formula": "H2TeCl6", "space_group": "C2/c", "property": "Bader charges", "method": {"name": "r²SCAN+rVV10, with Bader's analysis of the density", "program": "our DFT code", "known_error": "In our tests on over 100 crystals, our DFT code's and VASP's mean charges of an element differed by 0.01 e in the median, and by about 0.3 e at most, in perchlorates, where our DFT code's match a calculation with all the electrons."}, "notes": ["Sites are numbered by element in the order of the structure's list, and are given only where an element's atoms differ by 0.05 e or more.", "A Bader charge is not an oxidation state: in a salt it's usually smaller, and in an alloy it also counts how the atoms share the space.", "Our own script averages the atoms' charges, and gives any maximum of the density on a bond between two like atoms of a non-metal or metalloid to those atoms.", "The values leave out spin–orbit coupling.", "The remaining notes are on the crystal's structure and ground state.", "The gap of a halide in r²SCAN+rVV10 is typically 25 to 35% too narrow, by our tests.", "With spin–orbit coupling a gap in r²SCAN+rVV10 is usually too narrow, so it needn't be nearer the real one than the gap without."], "structure": {"cell": {"a": 12.496, "b": 11.356, "c": 6.318, "beta": 101.66}, "sites": [["H", "8f", 0.1257, 0.0197, 0.3056], ["Te", "4e", 0, 0.6082, 0.25], ["Cl", "8f", 0.115, 0.2521, 0.639], ["Cl", "8f", 0.1246, 0.4094, 0.1222], ["Cl", "8f", 0.1305, 0.0844, 0.1391]], "relaxed_in": "r²SCAN+rVV10", "starting_structure": "a calculated one from the Alexandria database"}, "values": {"mean_charges_e": {"H": 0.35, "Te": 1.85, "Cl": -0.43}, "charges_of_unlike_sites_e": {"Cl1": -0.42, "Cl2": -0.5, "Cl3": -0.35}, "mean_basin_volumes_Å3": {"H": 4.3, "Te": 17.8, "Cl": 31.9}}, "ground_state": {"method": "r²SCAN+rVV10", "program": "our DFT code", "energy_above_hull_meV_per_atom": 21, "magnetic_order": "none"}, "run_times": {"this_property": ["Our DFT code, r²SCAN+rVV10 single point with Bader charges (18 atoms, 90 k-points): 16 s on 16 vCPUs (Intel Xeon)."]}}